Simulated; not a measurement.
{"material": "amorphous Ga₀.₉Ti₀.₁O₁.₅₅ on GaN", "family": "amorphous insulators on GaN and silicon carbide", "design": {"channel": "GaN", "host": "Ga", "guest": "Ti", "share": 0.1, "nitrogen": 0}, "what": "one periodic stack of amorphous Ga₀.₉Ti₀.₁O₁.₅₅ and GaN(0001), with two interfaces", "formula": "Ga164Ti5H18N120O85", "method": "Quenched from the melt with the learned potential PET-MAD, and partly relaxed in r²SCAN with the channel's inner planes held. The barriers use this stack's line-up, HSE06 edges for the channel, and dielectric-dependent PBE0 edges for the vibrating glass. The channel is two mirrored halves, whose backs are capped with hydrogen and face each other across a gap.", "check_against_measurements": {"summary": "Barriers for holes were compared with 18 photoemission values from three groups, mostly of simple oxides on GaN. A change of insulator within one group's values was 0.63 eV off, against 1.03 eV for predicting no change, but among the metal oxides alone it was hardly better than predicting no change. Barriers for electrons failed the same check (1.6 eV off, no better than no change), and oxynitrides, the interface's own dipole and the other properties are unchecked.", "properties": {"barrier for holes": {"bar": "missed, with an error in a change of 0.63 eV, where 0.5 was allowed and predicting no change gives 1.03", "least_change_taken_as_resolved": "0.65 eV"}}, "failed": {"barrier for electrons": "an error in a change of 1.63 eV, against a bar of 0.50 and 1.60 for predicting no change"}}, "known_limit": "Against 12 measured cases on GaN and SiC, ten of this method's conduction edges were within about 0.8 eV, as often high as low. MgO's was about 3 eV too low, and that of an oxide of Al and Ti 1.5 eV too high. So a change in the barrier for electrons between insulators was no better than predicting none.", "caveats": ["By our own rule, a cell is partly crystallised if its cations' strongest Bragg peak is over half a perfect crystal's. Glassy ones have 0.15 to 0.4 of it, and some lie between.", "The hybrid's gaps of these glasses can miss those of real films by about 2 eV either way. Silica's is 9.9 eV against a measured 8.9 (Afanas'ev and Stesmans, 2000), and MgO's barriers on GaN are 2.3 eV for holes and 0.1 for electrons, against a measured 1.2 and 2.8 (Supardan and colleagues, 2019)."], "against_photoemission": "This very pair wasn't compared. In the check's Ga₂O₃ on GaN, the insulator's conduction edge over the channel's valence edge is 0.38 eV below one group's measured value, and the barrier for holes is within 0.1 eV of one group's measured value. This design may miss by another amount.", "quench_ps": 14.7, "partly_crystallised": false, "strongest_bragg_peak_of_the_cations": 0.269, "barriers_ev": {"electrons": 0.477, "holes": 1.207}, "r2scan_gap_at_one_k_point_ev": 2.422, "largest_force_left_ev_angstrom": 0.115, "structure_from_learned_potential": {"lattice_angstrom": [[9.567, 5.524, 0.0], [-9.567, 5.524, 0.0], [0.0, 0.0, 45.947]], "sites_fractional": [["Ga", 0.0004, 0.5002, 0.6083], ["Ga", 0.1607, 0.8307, 0.6097], ["Ga", 0.9986, 0.9975, 0.61], ["Ga", 0.1661, 0.3337, 0.6096], ["Ga", 0.3311, 0.6692, 0.6112], ["Ga", 0.336, 0.1715, 0.6117], ["Ga", 0.4983, 0.5108, 0.6111], ["Ga", 0.6699, 0.8404, 0.6106], ["Ga", 0.4966, 0.0015, 0.6115], ["Ga", 0.6697, 0.3364, 0.6121], ["Ga", 0.8308, 0.6683, 0.6089], ["Ga", 0.8363, 0.1667, 0.6112], ["N", 0.1667, 0.6678, 0.5956], ["N", 0.3296, 0.0016, 0.5972], ["N", 0.1672, 0.1664, 0.5974], ["N", 0.3299, 0.5024, 0.5964], ["N", 0.4996, 0.8359, 0.5978], ["N", 0.503, 0.3414, 0.5982], ["N", 0.6655, 0.6716, 0.5959], ["N", 0.8356, 0.0032, 0.5958], ["N", 0.6676, 0.1671, 0.598], ["N", 0.8326, 0.501, 0.5966], ["N", 0.9973, 0.8332, 0.5952], ["N", 0.9991, 0.332, 0.5959], ["Ga", 0.1672, 0.667, 0.5537], ["Ga", 0.3327, 0.0003, 0.5546], ["Ga", 0.1669, 0.1663, 0.5545], ["Ga", 0.3332, 0.5007, 0.5541], ["Ga", 0.5, 0.8336, 0.5547], ["Ga", 0.5007, 0.3348, 0.5551], ["Ga", 0.6663, 0.6673, 0.554], ["Ga", 0.8337, 0.0004, 0.5539], ["Ga", 0.6671, 0.1667, 0.5549], ["Ga", 0.8327, 0.4998, 0.5541], ["Ga", 0.9998, 0.8334, 0.5535], ["Ga", 0.9997, 0.3325, 0.5538], ["N", 0.0, 0.5, 0.5402], ["N", 0.1667, 0.8333, 0.5402], ["N", 0.0, 0.0, 0.5402], ["N", 0.1667, 0.3333, 0.5402], ["N", 0.3333, 0.6667, 0.5402], ["N", 0.3333, 0.1667, 0.5402], ["N", 0.5, 0.5, 0.5402], ["N", 0.6667, 0.8333, 0.5402], ["N", 0.5, 0.0, 0.5402], ["N", 0.6667, 0.3333, 0.5402], ["N", 0.8333, 0.6667, 0.5402], ["N", 0.8333, 0.1667, 0.5402], ["Ga", 0.0, 0.5, 0.4976], ["Ga", 0.1667, 0.8333, 0.4976], ["Ga", 0.0, 0.0, 0.4976], ["Ga", 0.1667, 0.3333, 0.4976], ["Ga", 0.3333, 0.6667, 0.4976], ["Ga", 0.3333, 0.1667, 0.4976], ["Ga", 0.5, 0.5, 0.4976], ["Ga", 0.6667, 0.8333, 0.4976], ["Ga", 0.5, 0.0, 0.4976], ["Ga", 0.6667, 0.3333, 0.4976], ["Ga", 0.8333, 0.6667, 0.4976], ["Ga", 0.8333, 0.1667, 0.4976], ["N", 0.1667, 0.6667, 0.4837], ["N", 0.3333, 1.0, 0.4837], ["N", 0.1667, 0.1667, 0.4837], ["N", 0.3333, 0.5, 0.4837], ["N", 0.5, 0.8333, 0.4837], ["N", 0.5, 0.3333, 0.4837], ["N", 0.6667, 0.6667, 0.4837], ["N", 0.8333, 1.0, 0.4837], ["N", 0.6667, 0.1667, 0.4837], ["N", 0.8333, 0.5, 0.4837], ["N", 0.0, 0.8333, 0.4837], ["N", 1.0, 0.3333, 0.4837], ["Ga", 0.1667, 0.6667, 0.4411], ["Ga", 0.3333, 1.0, 0.4411], ["Ga", 0.1667, 0.1667, 0.4411], ["Ga", 0.3333, 0.5, 0.4411], ["Ga", 0.5, 0.8333, 0.4411], ["Ga", 0.5, 0.3333, 0.4411], ["Ga", 0.6667, 0.6667, 0.4411], ["Ga", 0.8333, 1.0, 0.4411], ["Ga", 0.6667, 0.1667, 0.4411], ["Ga", 0.8333, 0.5, 0.4411], ["Ga", 0.0, 0.8333, 0.4411], ["Ga", 1.0, 0.3333, 0.4411], ["N", 0.0, 0.5, 0.4271], ["N", 0.1667, 0.8333, 0.4271], ["N", 0.0, 0.0, 0.4271], ["N", 0.1667, 0.3333, 0.4271], ["N", 0.3333, 0.6667, 0.4271], ["N", 0.3333, 0.1667, 0.4271], ["N", 0.5, 0.5, 0.4271], ["N", 0.6667, 0.8333, 0.4271], ["N", 0.5, 0.0, 0.4271], ["N", 0.6667, 0.3333, 0.4271], ["N", 0.8333, 0.6667, 0.4271], ["N", 0.8333, 0.1667, 0.4271], ["Ga", 0.0, 0.5, 0.3846], ["Ga", 0.1667, 0.8333, 0.3846], ["Ga", 0.0, 0.0, 0.3846], ["Ga", 0.1667, 0.3333, 0.3846], ["Ga", 0.3333, 0.6667, 0.3846], ["Ga", 0.3333, 0.1667, 0.3846], ["Ga", 0.5, 0.5, 0.3846], ["Ga", 0.6667, 0.8333, 0.3846], ["Ga", 0.5, 0.0, 0.3846], ["Ga", 0.6667, 0.3333, 0.3846], ["Ga", 0.8333, 0.6667, 0.3846], ["Ga", 0.8333, 0.1667, 0.3846], ["N", 0.1667, 0.6667, 0.3706], ["N", 0.3333, 1.0, 0.3706], ["N", 0.1667, 0.1667, 0.3706], ["N", 0.3333, 0.5, 0.3706], ["N", 0.5, 0.8333, 0.3706], ["N", 0.5, 0.3333, 0.3706], ["N", 0.6667, 0.6667, 0.3706], ["N", 0.8333, 1.0, 0.3706], ["N", 0.6667, 0.1667, 0.3706], ["N", 0.8333, 0.5, 0.3706], ["N", 0.0, 0.8333, 0.3706], ["N", 1.0, 0.3333, 0.3706], ["H", 0.3333, 1.0, 0.3484], ["H", 0.1667, 0.1667, 0.3484], ["H", 0.3333, 0.5, 0.3484], ["H", 0.5, 0.8333, 0.3484], ["H", 0.6667, 0.6667, 0.3484], ["H", 0.6667, 0.1667, 0.3484], ["H", 0.8333, 0.5, 0.3484], ["H", 0.0, 0.8333, 0.3484], ["H", 1.0, 0.3333, 0.3484], ["Ga", 0.9978, 0.4986, 0.0018], ["Ga", 0.1676, 0.8327, 0.0008], ["Ga", 0.9976, 0.9938, 0.0006], ["Ga", 0.1646, 0.3341, 0.9995], ["Ga", 0.3308, 0.6618, 0.0009], ["Ga", 0.3363, 0.1633, 0.0009], ["Ga", 0.4954, 0.4955, 0.9988], ["Ga", 0.6645, 0.828, 0.0002], ["Ga", 0.5037, 0.9969, 0.9975], ["Ga", 0.669, 0.3337, 0.0014], ["Ga", 0.833, 0.6654, 0.9983], ["Ga", 0.8354, 0.1621, 0.0003], ["N", 0.1659, 0.6656, 0.0143], ["N", 0.3387, 0.9984, 0.0141], ["N", 0.1671, 0.1656, 0.0126], ["N", 0.3313, 0.4958, 0.0148], ["N", 0.4987, 0.8308, 0.0132], ["N", 0.5002, 0.3319, 0.0138], ["N", 0.6648, 0.6601, 0.0133], ["N", 0.831, 0.9927, 0.0147], ["N", 0.6686, 0.165, 0.0133], ["N", 0.8325, 0.5012, 0.0141], ["N", 0.9976, 0.8276, 0.0144], ["N", 0.9991, 0.3322, 0.0146], ["Ga", 0.167, 0.6669, 0.0566], ["Ga", 0.3348, 0.9998, 0.0563], ["Ga", 0.1667, 0.1669, 0.056], ["Ga", 0.3332, 0.4992, 0.0566], ["Ga", 0.5001, 0.8337, 0.056], ["Ga", 0.5, 0.3338, 0.0564], ["Ga", 0.6666, 0.6655, 0.0559], ["Ga", 0.8329, 0.9987, 0.0566], ["Ga", 0.6667, 0.1658, 0.056], ["Ga", 0.8333, 0.5009, 0.0566], ["Ga", 0.9993, 0.8321, 0.0565], ["Ga", 0.0001, 0.333, 0.0567], ["N", 0.0, 0.5, 0.0705], ["N", 0.1667, 0.8333, 0.0705], ["N", 0.0, 0.0, 0.0705], ["N", 0.1667, 0.3333, 0.0705], ["N", 0.3333, 0.6667, 0.0705], ["N", 0.3333, 0.1667, 0.0705], ["N", 0.5, 0.5, 0.0705], ["N", 0.6667, 0.8333, 0.0705], ["N", 0.5, 0.0, 0.0705], ["N", 0.6667, 0.3333, 0.0705], ["N", 0.8333, 0.6667, 0.0705], ["N", 0.8333, 0.1667, 0.0705], ["Ga", 0.0, 0.5, 0.1131], ["Ga", 0.1667, 0.8333, 0.1131], ["Ga", 0.0, 0.0, 0.1131], ["Ga", 0.1667, 0.3333, 0.1131], ["Ga", 0.3333, 0.6667, 0.1131], ["Ga", 0.3333, 0.1667, 0.1131], ["Ga", 0.5, 0.5, 0.1131], ["Ga", 0.6667, 0.8333, 0.1131], ["Ga", 0.5, 0.0, 0.1131], ["Ga", 0.6667, 0.3333, 0.1131], ["Ga", 0.8333, 0.6667, 0.1131], ["Ga", 0.8333, 0.1667, 0.1131], ["N", 0.1667, 0.6667, 0.127], ["N", 0.3333, 1.0, 0.127], ["N", 0.1667, 0.1667, 0.127], ["N", 0.3333, 0.5, 0.127], ["N", 0.5, 0.8333, 0.127], ["N", 0.5, 0.3333, 0.127], ["N", 0.6667, 0.6667, 0.127], ["N", 0.8333, 1.0, 0.127], ["N", 0.6667, 0.1667, 0.127], ["N", 0.8333, 0.5, 0.127], ["N", 0.0, 0.8333, 0.127], ["N", 1.0, 0.3333, 0.127], ["Ga", 0.1667, 0.6667, 0.1696], ["Ga", 0.3333, 1.0, 0.1696], ["Ga", 0.1667, 0.1667, 0.1696], ["Ga", 0.3333, 0.5, 0.1696], ["Ga", 0.5, 0.8333, 0.1696], ["Ga", 0.5, 0.3333, 0.1696], ["Ga", 0.6667, 0.6667, 0.1696], ["Ga", 0.8333, 1.0, 0.1696], ["Ga", 0.6667, 0.1667, 0.1696], ["Ga", 0.8333, 0.5, 0.1696], ["Ga", 0.0, 0.8333, 0.1696], ["Ga", 1.0, 0.3333, 0.1696], ["N", 0.0, 0.5, 0.1835], ["N", 0.1667, 0.8333, 0.1835], ["N", 0.0, 0.0, 0.1835], ["N", 0.1667, 0.3333, 0.1835], ["N", 0.3333, 0.6667, 0.1835], ["N", 0.3333, 0.1667, 0.1835], ["N", 0.5, 0.5, 0.1835], ["N", 0.6667, 0.8333, 0.1835], ["N", 0.5, 0.0, 0.1835], ["N", 0.6667, 0.3333, 0.1835], ["N", 0.8333, 0.6667, 0.1835], ["N", 0.8333, 0.1667, 0.1835], ["Ga", 0.0, 0.5, 0.2261], ["Ga", 0.1667, 0.8333, 0.2261], ["Ga", 0.0, 0.0, 0.2261], ["Ga", 0.1667, 0.3333, 0.2261], ["Ga", 0.3333, 0.6667, 0.2261], ["Ga", 0.3333, 0.1667, 0.2261], ["Ga", 0.5, 0.5, 0.2261], ["Ga", 0.6667, 0.8333, 0.2261], ["Ga", 0.5, 0.0, 0.2261], ["Ga", 0.6667, 0.3333, 0.2261], ["Ga", 0.8333, 0.6667, 0.2261], ["Ga", 0.8333, 0.1667, 0.2261], ["N", 0.1667, 0.6667, 0.24], ["N", 0.3333, 1.0, 0.24], ["N", 0.1667, 0.1667, 0.24], ["N", 0.3333, 0.5, 0.24], ["N", 0.5, 0.8333, 0.24], ["N", 0.5, 0.3333, 0.24], ["N", 0.6667, 0.6667, 0.24], ["N", 0.8333, 1.0, 0.24], ["N", 0.6667, 0.1667, 0.24], ["N", 0.8333, 0.5, 0.24], ["N", 0.0, 0.8333, 0.24], ["N", 1.0, 0.3333, 0.24], ["H", 0.3333, 1.0, 0.2622], ["H", 0.1667, 0.1667, 0.2622], ["H", 0.3333, 0.5, 0.2622], ["H", 0.5, 0.8333, 0.2622], ["H", 0.6667, 0.6667, 0.2622], ["H", 0.6667, 0.1667, 0.2622], ["H", 0.8333, 0.5, 0.2622], ["H", 0.0, 0.8333, 0.2622], ["H", 1.0, 0.3333, 0.2622], ["O", 0.8982, 0.7152, 0.7464], ["O", 0.1787, 0.8701, 0.962], ["O", 0.5205, 0.7634, 0.8009], ["O", 0.6393, 0.6874, 0.912], ["O", 0.2295, 0.9155, 0.7528], ["O", 0.3198, 0.1899, 0.7079], ["O", 0.757, 0.8241, 0.8568], ["Ga", 0.9732, 0.8019, 0.6699], ["Ga", 0.3712, 0.1416, 0.8864], ["O", 0.2385, 0.7222, 0.8609], ["Ga", 0.9523, 0.3845, 0.8894], ["O", 0.2407, 0.4546, 0.859], ["Ga", 0.8359, 0.4941, 0.9405], ["O", 0.5857, 0.1119, 0.806], ["O", 0.9971, 0.9764, 0.8102], ["O", 0.7067, 0.8715, 0.6505], ["Ga", 0.8069, 0.8603, 0.818], ["O", 0.4912, 0.7781, 0.694], ["O", 0.2833, 0.1009, 0.8006], ["Ga", 0.1667, 0.5093, 0.7341], ["Ga", 0.1271, 0.4306, 0.8285], ["Ga", 0.3532, 0.3855, 0.8726], ["Ga", 0.2503, 0.258, 0.6757], ["Ga", 0.8998, 0.1686, 0.8279], ["O", 0.4979, 0.5862, 0.6482], ["O", 0.3413, 0.6052, 0.7479], ["O", 0.1001, 0.624, 0.7502], ["Ga", 0.0861, 0.7565, 0.7255], ["O", 0.428, 0.4813, 0.8005], ["O", 0.0367, 0.3166, 0.7426], ["O", 0.6054, 0.3374, 0.7026], ["O", 0.3627, 0.431, 0.6956], ["O", 1.0, 0.4784, 0.6481], ["O", 0.1089, 0.7826, 0.6479], ["Ga", 0.5864, 0.5092, 0.8195], ["Ga", 0.7889, 0.7925, 0.9378], ["Ga", 0.5295, 0.1859, 0.9447], ["Ga", 0.3978, 0.294, 0.7843], ["Ga", 0.3721, 0.7284, 0.8287], ["O", 0.1715, 0.1734, 0.9277], ["O", 0.6489, 0.7971, 0.9606], ["O", 0.5096, 0.122, 0.9079], ["Ti", 0.4862, 0.3977, 0.7196], ["O", 0.7479, 0.6739, 0.8058], ["O", 0.0601, 0.2701, 0.8044], ["Ga", 0.6001, 0.6798, 0.8733], ["Ga", 0.3283, 0.3507, 0.9345], ["O", 0.8856, 0.9558, 0.9155], ["Ga", 0.6039, 0.8823, 0.7252], ["O", 0.3759, 0.0226, 0.8572], ["O", 0.3167, 0.6366, 0.9613], ["O", 0.174, 0.3404, 0.6501], ["O", 0.8061, 0.4551, 0.7867], ["Ga", 0.1481, 0.5066, 0.9442], ["Ga", 0.8511, 0.2166, 0.7276], ["Ga", 0.1174, 0.9567, 0.7827], ["O", 0.7654, 0.0071, 0.8083], ["O", 0.4957, 0.2154, 0.7577], ["O", 0.4278, 0.7765, 0.9152], ["O", 0.3531, 0.5062, 0.9099], ["Ti", 0.1767, 0.0052, 0.9413], ["O", 0.5356, 0.0266, 0.9575], ["O", 0.0815, 0.8952, 0.7029], ["O", 0.2304, 0.7664, 0.6993], ["Ga", 0.4801, 0.6165, 0.7704], ["O", 0.9437, 0.6139, 0.6918], ["Ga", 0.749, 0.71, 0.7279], ["O", 0.4731, 0.0116, 0.6509], ["O", 0.4225, 0.3145, 0.9033], ["O", 0.0576, 0.0487, 0.7553], ["Ga", 0.0176, 0.341, 0.6696], ["O", 0.0588, 0.1477, 0.693], ["Ga", 0.365, 0.5854, 0.6779], ["O", 0.8298, 0.6568, 0.9559], ["O", 0.5226, 0.9456, 0.7526], ["Ga", 0.4177, 0.0354, 0.7411], ["Ga", 0.3995, 0.8747, 0.6802], ["Ga", 0.5849, 0.9501, 0.7908], ["O", 0.8695, 0.1436, 0.9626], ["O", 0.8827, 0.1625, 0.6512], ["O", 0.1222, 0.5342, 0.906], ["O", 0.9566, 0.0942, 0.8572], ["O", 0.2267, 0.9688, 0.9055], ["O", 0.5425, 0.5046, 0.8582], ["Ga", 0.5371, 0.9669, 0.9147], ["Ga", 0.6706, 0.6938, 0.6672], ["O", 0.8335, 0.4384, 0.904], ["Ga", 0.7877, 0.4315, 0.6841], ["O", 0.6786, 0.0211, 0.8893], ["O", 0.3512, 0.8658, 0.8051], ["O", 0.9913, 0.5042, 0.9613], ["O", 0.1533, 0.3473, 0.9586], ["Ga", 0.4026, 0.0506, 0.8184], ["O", 0.356, 0.2, 0.6522], ["O", 0.9477, 0.3433, 0.8475], ["O", 0.9645, 0.2425, 0.9077], ["O", 0.46, 0.7099, 0.8611], ["O", 0.2647, 0.1963, 0.8591], ["O", 0.0017, 0.9734, 0.9607], ["O", 0.8755, 0.3287, 0.6962], ["O", 0.4671, 0.0425, 0.7029], ["O", 0.3561, 0.1599, 0.9597], ["Ga", 0.1055, 0.2331, 0.7673], ["O", 0.2105, 0.5929, 0.8076], ["O", 0.0556, 0.7678, 0.7955], ["O", 0.8228, 0.8322, 0.6943], ["O", 0.7733, 0.037, 0.7105], ["O", 0.4657, 0.4873, 0.959], ["O", 0.6717, 0.3206, 0.6523], ["O", 0.2863, 0.3044, 0.7569], ["Ga", 0.4812, 0.6592, 0.9376], ["Ti", 0.6637, 0.2797, 0.7808], ["Ga", 0.3002, 0.629, 0.8872], ["Ga", 0.1354, 0.0664, 0.7187], ["Ga", 0.8101, 0.9791, 0.8819], ["Ga", 0.2041, 0.8611, 0.8696], ["O", 0.6303, 0.5816, 0.7007], ["O", 0.1636, 0.5011, 0.6931], ["Ga", 0.1187, 0.64, 0.6704], ["Ga", 0.8745, 0.6401, 0.7834], ["O", 0.7497, 0.212, 0.7586], ["O", 0.9879, 0.968, 0.6501], ["Ti", 0.8685, 0.0098, 0.6743], ["O", 0.3066, 0.6835, 0.6514], ["O", 0.5488, 0.331, 0.8093], ["O", 0.5591, 0.498, 0.7521], ["O", 0.6751, 0.3469, 0.9603], ["Ga", 0.0942, 0.0478, 0.8467], ["Ga", 0.1922, 0.7248, 0.7838], ["O", 0.061, 0.8771, 0.8575], ["Ga", 0.4996, 0.1817, 0.6741], ["O", 0.8088, 0.6674, 0.6489], ["O", 0.6479, 0.7737, 0.7489], ["Ti", 0.9857, 0.1441, 0.9354]]}, "structure_after_r2scan": {"lattice_angstrom": [[9.567, 5.524, 0.0], [-9.567, 5.524, 0.0], [0.0, 0.0, 45.947]], "sites_fractional": [["Ga", 0.0007, 0.5005, 0.6083], ["Ga", 0.1607, 0.8309, 0.6097], ["Ga", 0.9988, 0.9977, 0.6102], ["Ga", 0.1662, 0.334, 0.6097], ["Ga", 0.3314, 0.6698, 0.6112], ["Ga", 0.3363, 0.1721, 0.6117], ["Ga", 0.4987, 0.5116, 0.6112], ["Ga", 0.6703, 0.8412, 0.6106], ["Ga", 0.4967, 0.002, 0.6114], ["Ga", 0.6698, 0.3366, 0.612], ["Ga", 0.8308, 0.6685, 0.609], ["Ga", 0.8366, 0.1669, 0.6112], ["N", 0.1669, 0.6682, 0.5956], ["N", 0.3297, 0.0021, 0.5973], ["N", 0.1675, 0.1669, 0.5974], ["N", 0.3302, 0.5029, 0.5965], ["N", 0.4999, 0.8365, 0.5978], ["N", 0.5035, 0.3421, 0.5982], ["N", 0.6658, 0.6723, 0.596], ["N", 0.8363, 0.0039, 0.5959], ["N", 0.668, 0.1674, 0.598], ["N", 0.8329, 0.5014, 0.5967], ["N", 0.9974, 0.8334, 0.5953], ["N", 0.9994, 0.3323, 0.596], ["Ga", 0.1672, 0.6671, 0.5538], ["Ga", 0.3327, 0.0004, 0.5546], ["Ga", 0.1669, 0.1663, 0.5545], ["Ga", 0.3331, 0.5007, 0.5542], ["Ga", 0.5, 0.8338, 0.5548], ["Ga", 0.5008, 0.335, 0.5551], ["Ga", 0.6663, 0.6675, 0.554], ["Ga", 0.8338, 0.0006, 0.554], ["Ga", 0.6672, 0.1667, 0.5549], ["Ga", 0.8328, 0.4999, 0.5541], ["Ga", 0.9997, 0.8335, 0.5536], ["Ga", 0.9997, 0.3325, 0.5538], ["N", 0.0, 0.5, 0.5402], ["N", 0.1667, 0.8333, 0.5402], ["N", 0.0, 0.0, 0.5402], ["N", 0.1667, 0.3333, 0.5402], ["N", 0.3333, 0.6667, 0.5402], ["N", 0.3333, 0.1667, 0.5402], ["N", 0.5, 0.5, 0.5402], ["N", 0.6667, 0.8333, 0.5402], ["N", 0.5, 0.0, 0.5402], ["N", 0.6667, 0.3333, 0.5402], ["N", 0.8333, 0.6667, 0.5402], ["N", 0.8333, 0.1667, 0.5402], ["Ga", 0.0, 0.5, 0.4976], ["Ga", 0.1667, 0.8333, 0.4976], ["Ga", 0.0, 0.0, 0.4976], ["Ga", 0.1667, 0.3333, 0.4976], ["Ga", 0.3333, 0.6667, 0.4976], ["Ga", 0.3333, 0.1667, 0.4976], ["Ga", 0.5, 0.5, 0.4976], ["Ga", 0.6667, 0.8333, 0.4976], ["Ga", 0.5, 0.0, 0.4976], ["Ga", 0.6667, 0.3333, 0.4976], ["Ga", 0.8333, 0.6667, 0.4976], ["Ga", 0.8333, 0.1667, 0.4976], ["N", 0.1667, 0.6667, 0.4837], ["N", 0.3333, 1.0, 0.4837], ["N", 0.1667, 0.1667, 0.4837], ["N", 0.3333, 0.5, 0.4837], ["N", 0.5, 0.8333, 0.4837], ["N", 0.5, 0.3333, 0.4837], ["N", 0.6667, 0.6667, 0.4837], ["N", 0.8333, 1.0, 0.4837], ["N", 0.6667, 0.1667, 0.4837], ["N", 0.8333, 0.5, 0.4837], ["N", 0.0, 0.8333, 0.4837], ["N", 1.0, 0.3333, 0.4837], ["Ga", 0.1667, 0.6667, 0.4411], ["Ga", 0.3333, 1.0, 0.4411], ["Ga", 0.1667, 0.1667, 0.4411], ["Ga", 0.3333, 0.5, 0.4411], ["Ga", 0.5, 0.8333, 0.4411], ["Ga", 0.5, 0.3333, 0.4411], ["Ga", 0.6667, 0.6667, 0.4411], ["Ga", 0.8333, 1.0, 0.4411], ["Ga", 0.6667, 0.1667, 0.4411], ["Ga", 0.8333, 0.5, 0.4411], ["Ga", 0.0, 0.8333, 0.4411], ["Ga", 1.0, 0.3333, 0.4411], ["N", 0.0, 0.5, 0.4271], ["N", 0.1667, 0.8333, 0.4271], ["N", 0.0, 0.0, 0.4271], ["N", 0.1667, 0.3333, 0.4271], ["N", 0.3333, 0.6667, 0.4271], ["N", 0.3333, 0.1667, 0.4271], ["N", 0.5, 0.5, 0.4271], ["N", 0.6667, 0.8333, 0.4271], ["N", 0.5, 0.0, 0.4271], ["N", 0.6667, 0.3333, 0.4271], ["N", 0.8333, 0.6667, 0.4271], ["N", 0.8333, 0.1667, 0.4271], ["Ga", 0.0, 0.5, 0.3846], ["Ga", 0.1667, 0.8333, 0.3846], ["Ga", 0.0, 0.0, 0.3846], ["Ga", 0.1667, 0.3333, 0.3846], ["Ga", 0.3333, 0.6667, 0.3846], ["Ga", 0.3333, 0.1667, 0.3846], ["Ga", 0.5, 0.5, 0.3846], ["Ga", 0.6667, 0.8333, 0.3846], ["Ga", 0.5, 0.0, 0.3846], ["Ga", 0.6667, 0.3333, 0.3846], ["Ga", 0.8333, 0.6667, 0.3846], ["Ga", 0.8333, 0.1667, 0.3846], ["N", 0.1667, 0.6667, 0.3706], ["N", 0.3333, 1.0, 0.3706], ["N", 0.1667, 0.1667, 0.3706], ["N", 0.3333, 0.5, 0.3706], ["N", 0.5, 0.8333, 0.3706], ["N", 0.5, 0.3333, 0.3706], ["N", 0.6667, 0.6667, 0.3706], ["N", 0.8333, 1.0, 0.3706], ["N", 0.6667, 0.1667, 0.3706], ["N", 0.8333, 0.5, 0.3706], ["N", 0.0, 0.8333, 0.3706], ["N", 1.0, 0.3333, 0.3706], ["H", 0.3333, 1.0, 0.3484], ["H", 0.1667, 0.1667, 0.3484], ["H", 0.3333, 0.5, 0.3484], ["H", 0.5, 0.8333, 0.3484], ["H", 0.6667, 0.6667, 0.3484], ["H", 0.6667, 0.1667, 0.3484], ["H", 0.8333, 0.5, 0.3484], ["H", 0.0, 0.8333, 0.3484], ["H", 1.0, 0.3333, 0.3484], ["Ga", 0.9984, 0.4989, 0.0018], ["Ga", 0.1682, 0.8336, 0.0006], ["Ga", 0.9996, 0.9958, 0.0012], ["Ga", 0.165, 0.334, 0.9998], ["Ga", 0.3311, 0.6618, 0.0008], ["Ga", 0.337, 0.1642, 0.0011], ["Ga", 0.4958, 0.4957, 0.9989], ["Ga", 0.6652, 0.8284, 1.0], ["Ga", 0.5041, 0.9973, 0.998], ["Ga", 0.6697, 0.334, 0.0013], ["Ga", 0.8334, 0.6657, 0.9982], ["Ga", 0.8361, 0.1626, 0.0001], ["N", 0.1666, 0.6663, 0.0142], ["N", 0.339, 0.999, 0.0142], ["N", 0.1691, 0.1671, 0.0132], ["N", 0.3321, 0.4961, 0.0148], ["N", 0.4993, 0.8308, 0.0132], ["N", 0.5014, 0.3326, 0.0138], ["N", 0.6655, 0.6605, 0.0132], ["N", 0.8316, 0.9932, 0.0146], ["N", 0.6694, 0.1656, 0.0134], ["N", 0.8333, 0.5017, 0.014], ["N", 0.9981, 0.828, 0.0143], ["N", 0.9995, 0.3326, 0.0146], ["Ga", 0.167, 0.6671, 0.0566], ["Ga", 0.3347, 0.9998, 0.0564], ["Ga", 0.1672, 0.1673, 0.0562], ["Ga", 0.3332, 0.4992, 0.0566], ["Ga", 0.5001, 0.8336, 0.056], ["Ga", 0.5001, 0.3339, 0.0564], ["Ga", 0.6667, 0.6656, 0.0558], ["Ga", 0.8328, 0.9988, 0.0566], ["Ga", 0.6669, 0.166, 0.0561], ["Ga", 0.8333, 0.5011, 0.0566], ["Ga", 0.9992, 0.832, 0.0565], ["Ga", 0.0001, 0.333, 0.0567], ["N", 0.0, 0.5, 0.0705], ["N", 0.1667, 0.8333, 0.0705], ["N", 0.0, 0.0, 0.0705], ["N", 0.1667, 0.3333, 0.0705], ["N", 0.3333, 0.6667, 0.0705], ["N", 0.3333, 0.1667, 0.0705], ["N", 0.5, 0.5, 0.0705], ["N", 0.6667, 0.8333, 0.0705], ["N", 0.5, 0.0, 0.0705], ["N", 0.6667, 0.3333, 0.0705], ["N", 0.8333, 0.6667, 0.0705], ["N", 0.8333, 0.1667, 0.0705], ["Ga", 0.0, 0.5, 0.1131], ["Ga", 0.1667, 0.8333, 0.1131], ["Ga", 0.0, 0.0, 0.1131], ["Ga", 0.1667, 0.3333, 0.1131], ["Ga", 0.3333, 0.6667, 0.1131], ["Ga", 0.3333, 0.1667, 0.1131], ["Ga", 0.5, 0.5, 0.1131], ["Ga", 0.6667, 0.8333, 0.1131], ["Ga", 0.5, 0.0, 0.1131], ["Ga", 0.6667, 0.3333, 0.1131], ["Ga", 0.8333, 0.6667, 0.1131], ["Ga", 0.8333, 0.1667, 0.1131], ["N", 0.1667, 0.6667, 0.127], ["N", 0.3333, 1.0, 0.127], ["N", 0.1667, 0.1667, 0.127], ["N", 0.3333, 0.5, 0.127], ["N", 0.5, 0.8333, 0.127], ["N", 0.5, 0.3333, 0.127], ["N", 0.6667, 0.6667, 0.127], ["N", 0.8333, 1.0, 0.127], ["N", 0.6667, 0.1667, 0.127], ["N", 0.8333, 0.5, 0.127], ["N", 0.0, 0.8333, 0.127], ["N", 1.0, 0.3333, 0.127], ["Ga", 0.1667, 0.6667, 0.1696], ["Ga", 0.3333, 1.0, 0.1696], ["Ga", 0.1667, 0.1667, 0.1696], ["Ga", 0.3333, 0.5, 0.1696], ["Ga", 0.5, 0.8333, 0.1696], ["Ga", 0.5, 0.3333, 0.1696], ["Ga", 0.6667, 0.6667, 0.1696], ["Ga", 0.8333, 1.0, 0.1696], ["Ga", 0.6667, 0.1667, 0.1696], ["Ga", 0.8333, 0.5, 0.1696], ["Ga", 0.0, 0.8333, 0.1696], ["Ga", 1.0, 0.3333, 0.1696], ["N", 0.0, 0.5, 0.1835], ["N", 0.1667, 0.8333, 0.1835], ["N", 0.0, 0.0, 0.1835], ["N", 0.1667, 0.3333, 0.1835], ["N", 0.3333, 0.6667, 0.1835], ["N", 0.3333, 0.1667, 0.1835], ["N", 0.5, 0.5, 0.1835], ["N", 0.6667, 0.8333, 0.1835], ["N", 0.5, 0.0, 0.1835], ["N", 0.6667, 0.3333, 0.1835], ["N", 0.8333, 0.6667, 0.1835], ["N", 0.8333, 0.1667, 0.1835], ["Ga", 0.0, 0.5, 0.2261], ["Ga", 0.1667, 0.8333, 0.2261], ["Ga", 0.0, 0.0, 0.2261], ["Ga", 0.1667, 0.3333, 0.2261], ["Ga", 0.3333, 0.6667, 0.2261], ["Ga", 0.3333, 0.1667, 0.2261], ["Ga", 0.5, 0.5, 0.2261], ["Ga", 0.6667, 0.8333, 0.2261], ["Ga", 0.5, 0.0, 0.2261], ["Ga", 0.6667, 0.3333, 0.2261], ["Ga", 0.8333, 0.6667, 0.2261], ["Ga", 0.8333, 0.1667, 0.2261], ["N", 0.1667, 0.6667, 0.24], ["N", 0.3333, 1.0, 0.24], ["N", 0.1667, 0.1667, 0.24], ["N", 0.3333, 0.5, 0.24], ["N", 0.5, 0.8333, 0.24], ["N", 0.5, 0.3333, 0.24], ["N", 0.6667, 0.6667, 0.24], ["N", 0.8333, 1.0, 0.24], ["N", 0.6667, 0.1667, 0.24], ["N", 0.8333, 0.5, 0.24], ["N", 0.0, 0.8333, 0.24], ["N", 1.0, 0.3333, 0.24], ["H", 0.3333, 1.0, 0.2622], ["H", 0.1667, 0.1667, 0.2622], ["H", 0.3333, 0.5, 0.2622], ["H", 0.5, 0.8333, 0.2622], ["H", 0.6667, 0.6667, 0.2622], ["H", 0.6667, 0.1667, 0.2622], ["H", 0.8333, 0.5, 0.2622], ["H", 0.0, 0.8333, 0.2622], ["H", 1.0, 0.3333, 0.2622], ["O", 0.8984, 0.7159, 0.7462], ["O", 0.179, 0.871, 0.9618], ["O", 0.5206, 0.7661, 0.8009], ["O", 0.6365, 0.6843, 0.9117], ["O", 0.2307, 0.9231, 0.7521], ["O", 0.3193, 0.1927, 0.7077], ["O", 0.759, 0.8274, 0.8571], ["Ga", 0.9735, 0.8029, 0.67], ["Ga", 0.3743, 0.1419, 0.8864], ["O", 0.237, 0.7217, 0.8612], ["Ga", 0.9525, 0.3805, 0.8895], ["O", 0.2421, 0.4551, 0.859], ["Ga", 0.8365, 0.4928, 0.9405], ["O", 0.5855, 0.1117, 0.8062], ["O", 0.0001, 0.9788, 0.8105], ["O", 0.7077, 0.8734, 0.6504], ["Ga", 0.8106, 0.863, 0.8185], ["O", 0.4923, 0.7816, 0.694], ["O", 0.2858, 0.1037, 0.8008], ["Ga", 0.1689, 0.5127, 0.7342], ["Ga", 0.128, 0.4309, 0.8288], ["Ga", 0.3557, 0.3869, 0.873], ["Ga", 0.251, 0.2598, 0.6758], ["Ga", 0.9027, 0.1692, 0.828], ["O", 0.4985, 0.5879, 0.6482], ["O", 0.3439, 0.6059, 0.7475], ["O", 0.1043, 0.6288, 0.7501], ["Ga", 0.0914, 0.7627, 0.7259], ["O", 0.4315, 0.4844, 0.8003], ["O", 0.039, 0.3198, 0.7426], ["O", 0.6057, 0.3407, 0.7022], ["O", 0.362, 0.4338, 0.6954], ["O", 0.0015, 0.479, 0.6481], ["O", 0.1083, 0.7826, 0.6479], ["Ga", 0.5887, 0.5117, 0.8197], ["Ga", 0.7847, 0.7871, 0.937], ["Ga", 0.5303, 0.1853, 0.9447], ["Ga", 0.4015, 0.2964, 0.7841], ["Ga", 0.3724, 0.7298, 0.8287], ["O", 0.1754, 0.1756, 0.9265], ["O", 0.6484, 0.7953, 0.9604], ["O", 0.5108, 0.1197, 0.9081], ["Ti", 0.4878, 0.4032, 0.7192], ["O", 0.7497, 0.677, 0.8059], ["O", 0.0615, 0.2719, 0.8044], ["Ga", 0.601, 0.683, 0.873], ["Ga", 0.334, 0.3488, 0.9341], ["O", 0.8898, 0.9527, 0.9162], ["Ga", 0.6049, 0.8848, 0.7253], ["O", 0.3757, 0.0221, 0.8572], ["O", 0.3152, 0.6321, 0.9614], ["O", 0.1732, 0.34, 0.6502], ["O", 0.8088, 0.458, 0.7863], ["Ga", 0.147, 0.5021, 0.9443], ["Ga", 0.8533, 0.2188, 0.7279], ["Ga", 0.1199, 0.9608, 0.7828], ["O", 0.7685, 0.0094, 0.8083], ["O", 0.4986, 0.2172, 0.7582], ["O", 0.4261, 0.774, 0.9155], ["O", 0.3528, 0.5027, 0.9099], ["Ti", 0.1788, 0.008, 0.9413], ["O", 0.5336, 0.0253, 0.9579], ["O", 0.0808, 0.8966, 0.7029], ["O", 0.2313, 0.7697, 0.6992], ["Ga", 0.4823, 0.6195, 0.7705], ["O", 0.944, 0.6146, 0.6916], ["Ga", 0.7499, 0.712, 0.728], ["O", 0.473, 0.0132, 0.6508], ["O", 0.4295, 0.3155, 0.9032], ["O", 0.0587, 0.052, 0.7554], ["Ga", 0.0183, 0.3425, 0.6698], ["O", 0.0572, 0.1476, 0.693], ["Ga", 0.3669, 0.5895, 0.678], ["O", 0.8309, 0.6569, 0.9557], ["O", 0.5238, 0.9476, 0.7527], ["Ga", 0.4206, 0.0391, 0.7414], ["Ga", 0.4006, 0.8785, 0.6804], ["Ga", 0.5893, 0.9533, 0.7909], ["O", 0.8672, 0.1435, 0.9623], ["O", 0.8827, 0.1629, 0.6512], ["O", 0.1219, 0.5297, 0.9062], ["O", 0.9593, 0.0953, 0.8575], ["O", 0.2282, 0.9703, 0.9056], ["O", 0.543, 0.5071, 0.8581], ["Ga", 0.5374, 0.9646, 0.9156], ["Ga", 0.6714, 0.697, 0.6671], ["O", 0.8338, 0.4348, 0.9042], ["Ga", 0.7887, 0.4323, 0.6841], ["O", 0.6796, 0.0168, 0.8906], ["O", 0.3479, 0.8654, 0.8053], ["O", 0.9912, 0.5029, 0.9613], ["O", 0.1495, 0.3422, 0.9589], ["Ga", 0.4026, 0.05, 0.8185], ["O", 0.3578, 0.2031, 0.6521], ["O", 0.9481, 0.3424, 0.8476], ["O", 0.9639, 0.2372, 0.9075], ["O", 0.46, 0.7121, 0.8611], ["O", 0.2669, 0.1978, 0.8595], ["O", 0.0126, 0.9871, 0.9616], ["O", 0.8752, 0.3287, 0.6962], ["O", 0.4685, 0.0459, 0.7031], ["O", 0.3577, 0.1627, 0.9598], ["Ga", 0.1086, 0.2367, 0.7674], ["O", 0.2106, 0.5932, 0.8079], ["O", 0.0561, 0.7705, 0.7951], ["O", 0.8226, 0.8334, 0.6942], ["O", 0.7745, 0.039, 0.7107], ["O", 0.466, 0.4863, 0.9591], ["O", 0.6732, 0.3215, 0.6522], ["O", 0.2889, 0.3069, 0.757], ["Ga", 0.4795, 0.6563, 0.9375], ["Ti", 0.6663, 0.2814, 0.7814], ["Ga", 0.2995, 0.6283, 0.8871], ["Ga", 0.1365, 0.0676, 0.7189], ["Ga", 0.8161, 0.9826, 0.8829], ["Ga", 0.2038, 0.8611, 0.87], ["O", 0.6284, 0.5854, 0.7008], ["O", 0.1632, 0.5034, 0.6932], ["Ga", 0.1186, 0.6409, 0.6706], ["Ga", 0.8748, 0.6425, 0.7834], ["O", 0.7512, 0.2128, 0.7589], ["O", 0.9888, 0.9689, 0.6502], ["Ti", 0.8705, 0.0129, 0.6748], ["O", 0.3065, 0.6845, 0.6514], ["O", 0.5528, 0.335, 0.8091], ["O", 0.5611, 0.501, 0.7518], ["O", 0.6758, 0.3467, 0.9602], ["Ga", 0.0971, 0.0492, 0.8471], ["Ga", 0.1903, 0.7234, 0.7846], ["O", 0.0611, 0.8778, 0.8577], ["Ga", 0.501, 0.1844, 0.674], ["O", 0.8085, 0.6692, 0.6489], ["O", 0.6494, 0.7766, 0.7489], ["Ti", 0.9891, 0.1451, 0.9363]]}, "definitions": "The barrier for holes is the channel's valence edge less the insulator's, and that for electrons is the insulator's conduction edge less the channel's. By our own rule, the glass's valence edge passes over one filled level for every 20 anions, which in oxides usually puts it 0.2 to 0.7 eV under the highest, and with nitrogen can put it further. Its conduction edge passes over up to as many empty levels that are spread over fewer than ten atoms.", "run_times": ["r²SCAN and HSE06 on the channel's crystal (4 atoms): 11 s on 16 vCPUs (Intel Xeon).", "melt, quench and vibrations of the glass with PET-MAD, 6 runs (120 atoms): 1,070 to 3,274 s each on 4 vCPUs (AMD EPYC, Intel Xeon).", "r²SCAN relaxation of the glass in the DFT code, 6 runs (120 atoms): 166 to 704 s each on 16 vCPUs (AMD EPYC, Intel Xeon).", "levels of the glass in the DFT code, once with HSE06 and twice with dielectric-dependent PBE0, 6 runs (120 atoms): 421 to 1,448 s each on 16 vCPUs (AMD EPYC, Intel Xeon).", "melt and quench of the insulator on the channel with PET-MAD, 10 runs (302 atoms): 1,034 to 2,246 s each on 16 vCPUs (AMD EPYC, Intel Xeon).", "r²SCAN relaxation of the stack in the DFT code, 10 runs (392 atoms): 393 to 723 s each on 16 vCPUs (AMD EPYC, Intel Xeon)."]}